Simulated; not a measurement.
{"formula": "KPaSe4", "space_group": "Cmme", "property": "relaxed structure and formation energy", "method": {"name": "r²SCAN+rVV10", "program": "dft", "known_error": "On compounds of Pa to Cm in our tests, with or without rVV10, it missed over 50 measured formation enthalpies by 0.07 to 0.08 eV per atom and 147 volumes by 2.2% on average. Its competing phases and elements may have used any of our builds. Put on one zero, their energies agreed within 0.13 meV per atom in nine of ten, but about one magnetic run in fifty ended in another state."}, "notes": ["A learned potential took the relaxation's first steps, and DFT finished it. No distortion of lower symmetry was looked for, except any that an order of spins or orbitals brings, so the crystal may be unstable against one.", "The values with spin–orbit coupling rest on a further run, with no atom moved. All the others leave it out. With Pa to Cm we haven't tested the coupling's effect on the formation energy against measurement, and it can differ much between functionals and between programs.", "The hull is built from a list of measured and predicted phases of these elements, in the same method. Most of those were relaxed by a learned potential and then loosely by DFT, which in a few left the potential's cell as it was.", "In our tests the cohesive energies of Th to Cm missed by up to 1 eV per atom.", "A label such as Se1 counts that element's sites, in the structure's order.", "The formation energy is relative to bcc K, tetragonal Pa and trigonal Se.", "Our list of phases has no other structure of this formula, so none was compared.", "Few compounds of Pa have been made, so a missing competing phase is likelier than usual.", "Protactinium has no stable isotope, so this crystal is radioactive."], "caution": "Some of these results are doubtful; see the notes after them.", "structure": {"cell": {"a": 8.364, "b": 9.933, "c": 8.092}, "sites": [["K", "4a", 0.25, 0, 0], ["Pa", "4b", 0.25, 0, 0.5], ["Se", "8m", 0, 0.0825, 0.2981], ["Se", "8n", 0.1435, 0.25, 0.6938]], "relaxed_in": "r²SCAN+rVV10", "before_relaxation": {"source": "a calculated one from the Alexandria database", "space_group": "Cmme", "cell": {"a": 8.431, "b": 9.999, "c": 8.297}, "sites": [["K", "4a", 0.25, 0, 0], ["Pa", "4b", 0.25, 0, 0.5], ["Se", "8m", 0, 0.0814, 0.3018], ["Se", "8n", 0.1445, 0.25, 0.6875]]}}, "values": {"formation_energy_eV_per_atom": -1.297, "energy_above_hull_meV_per_atom": 22, "cohesive_energy_eV_per_atom": 4.4, "band_gap_eV": 0.37, "gap_is_direct": false, "least_direct_gap_eV": 0.62, "density_g_per_cm3": 5.79, "volume_Å3_per_atom": 28.01, "magnetic_order": "none", "formation_energy_with_spin_orbit_eV_per_atom": -1.308, "band_gap_with_spin_orbit_eV": 0.32, "least_direct_gap_with_spin_orbit_eV": 0.46, "dimensions_of_bonding": 3, "is_polar": false, "nearest_neighbours_Å": {"Se–Se": 2.4, "Pa–Se": 2.78, "K–Se": 3.3}, "neighbours": {"K": "8 Se (4 at 3.30 and 4 at 3.62 Å)", "Pa": "8 Se (4 at 2.78 and 4 at 3.07 Å) [PaSe₈ square antiprism]", "Se1": "2 Pa at 2.78 Å (98° apart) and 2 K at 3.30 Å", "Se2": "1 Se at 2.40 Å, 2 Pa at 3.07 Å and 2 K at 3.62 Å"}, "lowest_mixture_of_other_formulas": [{"formula": "PaSe3", "space_group": "P2_1/m", "share_of_atoms": 0.444, "formation_energy_eV_per_atom": -1.356, "structure_is_by_analogy": true}, {"formula": "K3PaSe4", "space_group": "P2/c", "share_of_atoms": 0.444, "formation_energy_eV_per_atom": -1.612, "structure_is_by_analogy": true}, {"formula": "Se", "share_of_atoms": 0.111}], "energy_above_that_mixture_meV_per_atom": 22}, "notes_on_the_results": {"notes": ["With a gap as narrow as this crystal's, r²SCAN+rVV10 can put the wrong valley lowest, as it does in Ge.", "Through its 8 Se, Pa shares edges with 4 Pa. That count leaves out K.", "No moments survive from a start with parallel spins.", "The band gap is indirect, from Γ to the zone-boundary point k = (0, 1, 0.5). The least direct gap lies at the zone-boundary point k = (0, 0, 0.5). Here k is in the reciprocal axes of the conventional cell.", "Spin–orbit coupling changes the gap by at most a third, and on average narrows the direct gaps by under a third of the least one, so the bands are taken not to be inverted by it.", "In r²SCAN+rVV10, a gap as narrow as this crystal's is often half the real one, or less."]}, "run_times": {"relaxation_and_ground_state": ["The learned potential PET-MAD, first guess at the structure, which DFT may not use (12 atoms): 10 s on 4 vCPUs (Intel Xeon).", "r²SCAN+rVV10 single point, 4 runs (12 atoms): from 11 s (36 k-points) to 32 s (32 k-points, spin-polarised) on 4 vCPUs (Intel Xeon), summing to 90 s.", "r²SCAN+rVV10 relaxation (12 atoms, 60 k-points, 7 steps): 22 s on 16 vCPUs (Intel Xeon).", "r²SCAN+rVV10 single point (12 atoms, 36 k-points, spin-polarised, light settings): 49 s on 4 vCPUs (Intel Xeon).", "r²SCAN+rVV10 single point with band energies, 2 runs (12 atoms, 72 k-points): 14 s (bands at 30 k-points) and 20 s (bands at 102 k-points) on 16 vCPUs (Intel Xeon).", "r²SCAN+rVV10+SOC single point with band energies, 2 runs (12 atoms, 36 k-points): 19 s (bands at 11 k-points) and 19 s (with a search for the band edges over many further k-points) on 16 vCPUs (Intel Xeon).", "Together these used 35 vCPU-minutes."]}}